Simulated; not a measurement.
{"formula": "PdAu3Bi4", "space_group": "Pmm2", "property": "optical response and colour of a metal", "method": {"name": "r²SCAN", "program": "dft", "known_error": "In our tests on 21 metals, its reflectance near 633 nm missed the measured one by 4 percentage points in the median, but by 19 to 28 in copper, TiN and AuAl₂, and in an earlier test by 38 in VN."}, "notes": ["The spectrum is that of independent particles, without local fields or spin–orbit coupling. The free electrons' damping isn't calculated, but taken as 0.1 eV. The transitions between bands are smeared by 0.1 eV, and their lifetimes, which would smooth peaks and dips, are left out.", "A reflectance is a flat surface's at normal incidence, and the colour is that of its mirror reflection in daylight. They and ε are means over polarisations. The film is free-standing and has that mean ε, and the sunlight is AM1.5G. The sphere is far smaller than the wavelength, and a value for a range is a mean over photon energy.", "r²SCAN puts the filled d bands of Au too high, so any transitions from them begin too low, in a true metal by some tenths of an eV.", "The lowest plasmon is taken as the first energy at which ε₁ rises through zero with an ε₂ under 2, or under 5 if that zero is sharp. The strongest peak of energy loss can lie far higher. Over 8 eV ε₁ often grazes zero, so the plasmon can be many eV wide, and another zero could have counted. Its energy hasn't been tested against measurement."], "structure": {"cell": {"a": 4.104, "b": 4.219, "c": 10.928}, "sites": [["Pd", "1a", 0, 0, 0], ["Au", "1b", 0, 0.5, 0.1771], ["Au", "1c", 0.5, 0, 0.491], ["Au", "1d", 0.5, 0.5, 0.6745], ["Bi", "1a", 0, 0, 0.7446], ["Bi", "1b", 0, 0.5, 0.4434], ["Bi", "1c", 0.5, 0, 0.2184], ["Bi", "1d", 0.5, 0.5, 0.9444]], "relaxed_in": "r²SCAN", "starting_structure": "a calculated one from the Alexandria database"}, "values": {"unscreened_plasma_energy_of_free_electrons_eV": 6.75, "least_unscreened_plasma_energy_over_polarisations_eV": 5.35, "polarisation_of_plasmon_and_onset": "along a", "lowest_plasmon_eV": 10.83, "interband_onset_eV": null, "reflectance_percent": {"450 nm": 62, "550 nm": 68, "633 nm": 71, "650 nm": 71}, "permittivity_at_633_nm": {"ε1": -16, "ε2": 22}, "interband_ε2": {"0.5 eV": 89, "0.75 eV": 51, "1 eV": 36, "1.25 eV": 31, "1.5 eV": 31, "2 eV": 21, "3 eV": 13, "5 eV": 5.7}, "plasmonic_quality_−ε1/ε2_at_633_nm": 0.69, "colour_CIELAB": {"L*": 86, "a*": 1, "b*": 4, "C*": 5}, "sunlight_absorbed_by_an_opaque_piece_percent": 27, "daylight_through_a_10_nm_film_percent": 20, "width_of_hyperbolic_range_eV": 0.0, "absorption_of_a_small_sphere_in_water_um2_per_um3": {"400 to 700 nm": 14, "700 to 1350 nm": 3.3}, "mean_interband_ε2_from_800_to_2500_nm": 43}, "ground_state": {"method": "r²SCAN", "program": "dft", "energy_above_hull_meV_per_atom": 36, "magnetic_order": "none"}, "notes_on_the_results": {"notes": ["The free electrons' plasma energy is 6.75 eV (7.6 along a, 7.1 along b and 5.3 along c). The plasmon is given for light polarised along a, where the crystal conducts best. With the transitions between bands, the lowest plasmon lies at 10.83 eV, where that polarisation's ε₁ rises through zero and ε₂, with the free electrons' part, is 1.5.", "For light polarised along a, the ε₂ of the transitions between bands is already over 1 at 0.3 eV, the lowest energy that is looked at, so no onset is given. A clear window, in which it stays under 1 just above the plasmon, is looked for only where the plasmon lies under 5 eV.", "At 633 nm, depending on the polarisation, it reflects 72% along a, 69% along b and 71% along c, a contrast of 2 points by the unrounded values.", "The absorption of a small sphere of it in water has no strong, clear peak between 0.5 and 5 eV, but rises to 92 μm² per μm³ by 5 eV. The sphere's plasmon needs ε₁ near −3.5 and a small ε₂."]}, "run_times": {"this_property": ["r²SCAN single point with independent-particle optics (8 atoms, 336 k-points, 168-point k-mesh for the optics, 131 bands, k·p interpolation between the k-points): 2.2 min on 4 vCPUs (AMD EPYC)."]}}